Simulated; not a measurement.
{"material": "RuAl on ZnSe(110)", "family": "semiconductors under one contact", "design": {"semiconductor": "ZnSe", "face": "(110)", "contact": "RuAl"}, "name": "RuAl on ZnSe(110)", "semiconductor": "ZnSe", "semiconductor_face": "(110)", "contact": "RuAl", "contact_structure": "CsCl type", "contact_space_group": "Pm-3m", "spin": "none, so any magnetic order is left out", "terminating_element": null, "segregated_element": null, "method": "Periodic cells of alternating semiconductor and contact, each with two interfaces and its own orientation of the contact, which takes the strain. The learned potential PET-MAD chose each cell's endings and arrangement. Our DFT code then relaxed all but the semiconductor's middle in r²SCAN (PAW, 480 eV). A barrier joins r²SCAN's Fermi level to the bulk's HSE06 band edges through the electrostatic potential in that middle, with spin–orbit coupling in the valence edge. It and the interface energy are means of the cell's two interfaces. The interface energy is against the bulk semiconductor and the strained contact, whose strain energy is the learned potential's, at the chemical potentials given, which are in the middle of any range that is left free, and against the pure element for any added atoms. That with no reservoir has each cell at the potentials that favour it least, of those that the two crystals allow. A relaxation has settled once its forces are under 0.12 eV/Å and the next step promises under 0.03 eV, or once they are under 0.35 eV/Å and two steps have gained under 0.03 eV.", "check_against_measurements": {"summary": "The calculated electron barriers were compared with 84 published values, for cleanly laid metals and a few silicides on 16 semiconductors, and their difference between two semiconductors under one contact was 0.42 eV off (root mean square), or 0.38 eV without two partly finished cases. Diamond, SiC, GaN and ZnO were then set aside, as their barriers had been 0.6 to 1.2 eV off in separate checks of changing the contact, and on the other eleven it was 0.30 eV off, against 0.58 eV for predicting none, with barriers that were 0.16 eV too low on average, and nearly 0.4 eV on ZnS, ZnTe and CdTe. The difference between two contacts on one III–V crystal was worse than predicting none, and so was that between two nitrides or other such compounds on Si or Ge. On Ge, counting a later comparison, six of the seven contacts that were calculated under 0.35 eV measure 0.49 to 0.60. The ordered alloys, InAs, GaSb, AlSb, AlP, BP, BAs, BeTe, CdSe, the polar faces of CdS, compound contacts on any of these but Si and Ge, hole barriers, interface energies and the effect of changing the face are unchecked.", "properties": {"electron barrier": {"bar": "missed, with an error in a change of 0.42 eV, against a bar of 0.40 and 1.50 for predicting no change, once two partly finished cases are counted", "least_change_taken_as_resolved": "0.45 eV"}}, "failed": {"a barrier's change between two contacts on one III–V crystal": "an error in a change of 0.22 eV, against a bar of 0.40 and 0.17 for predicting no change", "a barrier's change between two nitrides or other such compounds on Si or Ge": "an error in a change of 0.36 eV, against a bar of 0.40 and 0.26 for predicting no change"}}, "notes": ["with one cell, the barrier is that of the arrangement found, and another search could give a different one", "every interface is clean and at 0 K; the search lets the outer 3 to 4 Å of each crystal mix, which for a reactive metal can take up most or all of the contact, as that may be only 11 Å thick", "the search is short and can miss the lowest arrangement, and the barriers have no image lowering or band bending", "the k-mesh is shifted to leave out the zone's centre, so states at a band's very edge aren't sampled; a negative barrier means that the Fermi level lies in the band, and its size is rough", "VASP supplied the band edges' small steps from the k-mesh to the true extrema, and the spin–orbit shift"], "caution": "Some of these results are doubtful; see the notes after them.", "electron_barrier_eV": 1.19, "hole_barrier_eV": 1.1, "hse06_band_gap_eV": 2.29, "interface_energy_J_per_m2": 1.09, "interface_energy_with_no_reservoir_J_per_m2": 2.16, "values_are": "means over the cells", "cells_without_a_result": 0, "barrier_standard_error_eV": 0.14, "barrier_standard_error_is": "from the 0.14 eV by which such a contact's cells usually scatter", "chemical_potentials_against_the_elements_eV": {"Zn": -0.85, "Se": -0.85, "Ru": -0.71, "Al": -0.71}, "cells": [{"contact_face": "(100)", "contact_strains_percent": [0.8, -5.0], "area_angstrom2": 68.1, "formula": "Al40Ru32Se39Zn35", "electron_barrier_eV": 1.19, "hole_barrier_eV": 1.1, "interface_energy_J_per_m2": 1.09, "k_mesh": [6, 2, 1], "largest_force_eV_per_angstrom": 0.084, "relaxation_settled": true, "thickest_mixed_layer_angstrom": 0.0, "contact_atoms": 72, "contact_atoms_over_3.6_angstrom_from_the_semiconductors": 54, "structure_from_the_learned_potential": {"lattice_angstrom": [[0.0, 5.667, 0.0], [-12.022, 0.0, 0.0], [0.989, -0.038, 40.184]], "species": ["Al", "Al", "Al", "Al", "Al", "Al", "Al", "Al", "Ru", "Ru", "Ru", "Ru", "Ru", "Ru", "Ru", "Ru", "Al", "Al", "Al", "Al", "Al", "Al", "Al", "Al", "Se", "Se", "Se", "Zn", "Se", "Se", "Se", "Zn", "Zn", "Zn", "Zn", "Zn", "Zn", "Se", "Se", "Se", "Se", "Se", "Se", "Zn", "Zn", "Zn", "Se", "Se", "Se", "Zn", "Zn", "Zn", "Se", "Se", "Se", "Zn", "Zn", "Zn", "Se", "Se", "Se", "Zn", "Zn", "Zn", "Se", "Se", "Se", "Zn", "Zn", "Zn", "Se", "Se", "Se", "Zn", "Zn", "Zn", "Se", "Se", "Se", "Zn", "Zn", "Zn", "Se", "Se", "Se", "Zn", "Zn", "Zn", "Zn", "Zn", "Zn", "Se", "Se", "Se", "Zn", "Se", "Se", "Se", "Al", "Al", "Al", "Al", "Al", "Al", "Al", "Al", "Ru", "Ru", "Ru", "Ru", "Ru", "Ru", "Ru", "Ru", "Al", "Al", "Al", "Al", "Al", "Al", "Al", "Al", "Ru", "Ru", "Ru", "Ru", "Ru", "Ru", "Ru", "Ru", "Al", "Al", "Al", "Al", "Al", "Al", "Al", "Al", "Ru", "Ru", "Ru", "Ru", "Ru", "Ru", "Ru", "Ru"], "cartesian_positions_angstrom": [[-1.519, 5.825, -17.106], [-10.499, 5.826, -17.108], [-1.528, 2.935, -17.104], [-10.49, 2.934, -17.105], [-4.508, 5.819, -17.026], [-7.502, 5.82, -17.028], [-4.502, 2.939, -17.027], [-7.508, 2.938, -17.028], [0.002, 4.376, -15.697], [-2.954, 4.383, -15.578], [-9.063, 4.383, -15.581], [-6.009, 4.374, -15.554], [0.002, 1.554, -15.54], [-2.987, 1.533, -15.404], [-9.03, 1.533, -15.404], [-6.008, 1.542, -15.343], [-1.445, 2.994, -14.16], [-10.572, 2.994, -14.16], [-1.422, 5.77, -14.14], [-10.595, 5.769, -14.14], [-4.452, 3.016, -14.1], [-7.566, 3.016, -14.1], [-4.484, 5.735, -14.052], [-7.532, 5.734, -14.052], [-0.001, 4.532, -12.33], [-8.007, 4.376, -11.959], [-4.021, 4.379, -11.957], [-6.013, 3.275, -11.306], [-10.058, 1.539, -10.21], [-1.962, 1.538, -10.212], [-6.01, 1.381, -9.91], [0.001, 5.798, -9.93], [-8.178, 5.821, -9.809], [-3.84, 5.817, -9.812], [-10.061, 2.763, -8.092], [-1.959, 2.762, -8.093], [-6.01, 2.88, -7.944], [-0.0, 4.25, -8.037], [-8.046, 4.231, -7.992], [-3.975, 4.23, -7.992], [-2.004, 1.417, -6.011], [-10.018, 1.417, -6.011], [-6.011, 1.417, -6.011], [0.0, 0.0, -6.011], [-8.014, 0.0, -6.011], [-4.007, 0.0, -6.011], [0.0, 4.25, -4.007], [-8.014, 4.25, -4.007], [-4.007, 4.25, -4.007], [-10.018, 2.834, -4.007], [-6.011, 2.834, -4.007], [-2.004, 2.834, -4.007], [-10.018, 1.417, -2.004], [-6.011, 1.417, -2.004], [-2.004, 1.417, -2.004], [-8.014, 0.0, -2.004], [-4.007, 0.0, -2.004], [0.0, 0.0, -2.004], [-8.014, 4.25, 0.0], [-4.007, 4.25, 0.0], [0.0, 4.25, 0.0], [-6.011, 2.834, 0.0], [-2.004, 2.834, 0.0], [-10.018, 2.834, 0.0], [-6.011, 1.417, 2.004], [-2.004, 1.417, 2.004], [-10.018, 1.417, 2.004], [-4.007, 0.0, 2.004], [0.0, 0.0, 2.004], [-8.014, 0.0, 2.004], [-4.007, 4.25, 4.007], [0.0, 4.25, 4.007], [-8.014, 4.25, 4.007], [-2.004, 2.834, 4.007], [-10.018, 2.834, 4.007], [-6.011, 2.834, 4.007], [-2.004, 1.417, 6.011], [-10.018, 1.417, 6.011], [-6.011, 1.417, 6.011], [0.0, 0.0, 6.011], [-8.014, 0.0, 6.011], [-4.007, 0.0, 6.011], [-4.039, 4.229, 7.992], [-11.991, 4.23, 7.991], [-8.016, 4.25, 8.037], [-2.003, 2.878, 7.946], [-6.056, 2.762, 8.094], [-9.974, 2.76, 8.093], [-4.175, 5.82, 9.809], [-11.854, 5.817, 9.811], [-8.015, 5.789, 9.939], [-2.003, 1.375, 9.911], [-9.976, 1.537, 10.211], [-6.054, 1.538, 10.212], [-2.003, 3.282, 11.291], [-4.004, 4.356, 11.949], [-12.025, 4.357, 11.952], [-8.02, 4.514, 12.313], [-3.536, 5.702, 14.046], [-0.483, 5.704, 14.046], [-3.569, 2.985, 14.092], [-0.449, 2.984, 14.095], [-9.44, 5.734, 14.133], [-6.598, 5.734, 14.132], [-6.576, 2.963, 14.156], [-9.463, 2.962, 14.157], [-2.01, 1.508, 15.342], [-5.031, 1.499, 15.403], [-11.008, 1.499, 15.403], [-8.02, 1.52, 15.539], [-2.009, 4.34, 15.549], [-10.977, 4.35, 15.577], [-5.064, 4.35, 15.578], [-8.021, 4.342, 15.7], [-0.509, 2.903, 17.024], [-3.513, 2.903, 17.023], [-3.508, 5.784, 17.022], [-0.515, 5.784, 17.024], [-6.488, 2.898, 17.102], [-9.549, 2.898, 17.104], [-6.498, 5.79, 17.103], [-9.54, 5.79, 17.106], [-8.016, 4.342, 18.602], [-4.998, 4.343, 18.578], [-2.016, 4.342, 18.548], [-11.046, 4.343, 18.577], [-8.016, 1.511, 18.599], [-4.993, 1.508, 18.57], [-2.016, 1.51, 18.537], [-11.05, 1.508, 18.564], [-9.526, 5.756, 20.092], [-6.496, 5.756, 20.1], [-3.514, 5.755, 20.091], [-0.532, 5.756, 20.083], [-9.526, 2.928, 20.092], [-6.496, 2.928, 20.1], [-3.514, 2.929, 20.091], [-0.532, 2.929, 20.082], [-8.005, 4.342, 21.607], [-5.012, 4.341, 21.636], [-2.031, 4.342, 21.606], [-11.035, 4.341, 21.583], [-8.0, 1.507, 21.62], [-5.012, 1.509, 21.644], [-2.035, 1.507, 21.612], [-11.035, 1.51, 21.586]]}, "structure_relaxed_in_r2scan": {"lattice_angstrom": [[0.0, 5.667, 0.0], [-12.022, 0.0, 0.0], [0.995, -0.023, 40.249]], "species": ["Al", "Al", "Al", "Al", "Al", "Al", "Al", "Al", "Ru", "Ru", "Ru", "Ru", "Ru", "Ru", "Ru", "Ru", "Al", "Al", "Al", "Al", "Al", "Al", "Al", "Al", "Se", "Se", "Se", "Zn", "Se", "Se", "Se", "Zn", "Zn", "Zn", "Zn", "Zn", "Zn", "Se", "Se", "Se", "Se", "Se", "Se", "Zn", "Zn", "Zn", "Se", "Se", "Se", "Zn", "Zn", "Zn", "Se", "Se", "Se", "Zn", "Zn", "Zn", "Se", "Se", "Se", "Zn", "Zn", "Zn", "Se", "Se", "Se", "Zn", "Zn", "Zn", "Se", "Se", "Se", "Zn", "Zn", "Zn", "Se", "Se", "Se", "Zn", "Zn", "Zn", "Se", "Se", "Se", "Zn", "Zn", "Zn", "Zn", "Zn", "Zn", "Se", "Se", "Se", "Zn", "Se", "Se", "Se", "Al", "Al", "Al", "Al", "Al", "Al", "Al", "Al", "Ru", "Ru", "Ru", "Ru", "Ru", "Ru", "Ru", "Ru", "Al", "Al", "Al", "Al", "Al", "Al", "Al", "Al", "Ru", "Ru", "Ru", "Ru", "Ru", "Ru", "Ru", "Ru", "Al", "Al", "Al", "Al", "Al", "Al", "Al", "Al", "Ru", "Ru", "Ru", "Ru", "Ru", "Ru", "Ru", "Ru"], "cartesian_positions_angstrom": [[-1.543, 5.881, -17.106], [-10.468, 5.88, -17.11], [-1.561, 2.847, -17.101], [-10.452, 2.846, -17.106], [-4.525, 5.868, -17.009], [-7.494, 5.869, -17.013], [-4.511, 2.86, -17.005], [-7.507, 2.858, -17.011], [0.008, 4.36, -15.794], [-2.97, 4.375, -15.642], [-9.043, 4.371, -15.638], [-6.012, 4.362, -15.61], [0.004, 1.54, -15.525], [-2.994, 1.511, -15.355], [-9.022, 1.512, -15.355], [-6.008, 1.53, -15.265], [-1.453, 2.994, -14.194], [-10.56, 2.99, -14.19], [-1.418, 5.739, -14.162], [-10.591, 5.742, -14.161], [-4.451, 3.018, -14.101], [-7.566, 3.014, -14.098], [-4.492, 5.707, -14.034], [-7.529, 5.71, -14.034], [0.008, 4.516, -12.329], [-8.014, 4.372, -11.938], [-4.011, 4.368, -11.938], [-6.013, 3.282, -11.291], [-10.058, 1.547, -10.198], [-1.965, 1.546, -10.199], [-6.012, 1.382, -9.903], [-0.0, 5.823, -9.916], [-8.18, 5.826, -9.806], [-3.843, 5.826, -9.806], [-10.064, 2.764, -8.094], [-1.958, 2.764, -8.095], [-6.011, 2.885, -7.947], [-0.0, 4.256, -8.038], [-8.048, 4.232, -7.988], [-3.974, 4.232, -7.988], [-2.004, 1.417, -6.011], [-10.018, 1.417, -6.011], [-6.011, 1.417, -6.011], [0.0, 0.0, -6.011], [-8.014, 0.0, -6.011], [-4.007, 0.0, -6.011], [0.0, 4.25, -4.007], [-8.014, 4.25, -4.007], [-4.007, 4.25, -4.007], [-10.018, 2.834, -4.007], [-6.011, 2.834, -4.007], [-2.004, 2.834, -4.007], [-10.018, 1.417, -2.004], [-6.011, 1.417, -2.004], [-2.004, 1.417, -2.004], [-8.014, 0.0, -2.004], [-4.007, 0.0, -2.004], [0.0, 0.0, -2.004], [-8.014, 4.25, 0.0], [-4.007, 4.25, 0.0], [0.0, 4.25, 0.0], [-6.011, 2.834, 0.0], [-2.004, 2.834, 0.0], [-10.018, 2.834, 0.0], [-6.011, 1.417, 2.004], [-2.004, 1.417, 2.004], [-10.018, 1.417, 2.004], [-4.007, 0.0, 2.004], [0.0, 0.0, 2.004], [-8.014, 0.0, 2.004], [-4.007, 4.25, 4.007], [0.0, 4.25, 4.007], [-8.014, 4.25, 4.007], [-2.004, 2.834, 4.007], [-10.018, 2.834, 4.007], [-6.011, 2.834, 4.007], [-2.004, 1.417, 6.011], [-10.018, 1.417, 6.011], [-6.011, 1.417, 6.011], [0.0, 0.0, 6.011], [-8.014, 0.0, 6.011], [-4.007, 0.0, 6.011], [-4.041, 4.228, 7.986], [-11.988, 4.228, 7.986], [-8.014, 4.254, 8.037], [-2.004, 2.883, 7.947], [-6.057, 2.761, 8.095], [-9.972, 2.762, 8.094], [-4.173, 5.821, 9.804], [-11.855, 5.82, 9.804], [-8.014, 5.818, 9.917], [-2.003, 1.373, 9.898], [-9.979, 1.543, 10.198], [-6.05, 1.542, 10.199], [-2.003, 3.273, 11.282], [-4.007, 4.354, 11.929], [-12.022, 4.357, 11.93], [-8.024, 4.5, 12.318], [-3.525, 5.686, 14.025], [-0.488, 5.69, 14.024], [-3.566, 2.996, 14.091], [-0.451, 2.992, 14.088], [-9.447, 5.72, 14.15], [-6.598, 5.718, 14.151], [-6.564, 2.971, 14.184], [-9.479, 2.968, 14.18], [-2.009, 1.509, 15.256], [-5.023, 1.489, 15.346], [-11.017, 1.49, 15.346], [-8.021, 1.518, 15.514], [-2.005, 4.34, 15.6], [-10.996, 4.349, 15.627], [-5.047, 4.353, 15.631], [-8.025, 4.338, 15.783], [-0.51, 2.836, 17.001], [-3.506, 2.839, 16.995], [-3.492, 5.845, 16.999], [-0.522, 5.846, 17.004], [-6.456, 2.824, 17.09], [-9.587, 2.824, 17.096], [-6.474, 5.858, 17.096], [-9.571, 5.858, 17.1], [-8.018, 4.34, 18.479], [-4.983, 4.34, 18.491], [-2.01, 4.339, 18.461], [-11.058, 4.34, 18.502], [-8.014, 1.511, 18.726], [-4.977, 1.505, 18.692], [-2.016, 1.509, 18.67], [-11.063, 1.505, 18.704], [-9.522, 5.664, 20.119], [-6.485, 5.668, 20.11], [-3.511, 5.671, 20.119], [-0.536, 5.668, 20.127], [-9.522, 3.018, 20.119], [-6.485, 3.014, 20.111], [-3.511, 3.01, 20.119], [-0.536, 3.014, 20.128], [-7.985, 4.34, 21.737], [-5.012, 4.339, 21.778], [-2.039, 4.34, 21.747], [-11.025, 4.34, 21.759], [-7.981, 1.505, 21.533], [-5.006, 1.509, 21.568], [-2.045, 1.505, 21.546], [-11.03, 1.51, 21.512]]}}], "notes_on_the_results": {"notes": ["in cell 1 the two interfaces together are rich in the semiconductor's anions, as the search could choose among a face's endings and add atoms; a real contact with fewer to draw on could have another barrier", "the search could add or remove atoms at the chemical potentials given, as if from a reservoir, and the interface energy includes what that gained; had the two crystals been their only source, with pure elements left over, the same cells would give 2.16 J/m², or less if those elements reacted in turn", "the calculated gap is 0.2 to 0.4 eV narrower than the measured one"]}, "run_times": ["structure search with the learned potential PET-MAD, 3 runs (100 to 158 atoms): 444 to 813 s each on 16 vCPUs (AMD EPYC).", "r²SCAN relaxation in our DFT code (146 atoms): 362 s on 16 vCPUs (AMD EPYC).", "r²SCAN single point in our DFT code (146 atoms): 721 s on 16 vCPUs (AMD EPYC)."]}